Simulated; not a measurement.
{"formula": "Li7TaO6", "space_group": "R3", "property": "Seebeck coefficient against doping and temperature", "of": {"carriers": "holes"}, "method": {"name": "Boltzmann equation at a constant relaxation time, on HSE06's bands with spin–orbit coupling, as our own script fitted them to its levels and r²SCAN's", "program": "The DFT code and BoltzTraP2 26.3.1"}, "notes": ["BoltzTraP2 interpolated the bands from 252 k-points that symmetry leaves distinct, and misses further points near the edges by about 2 meV.", "Each mass is that of one parabolic band with as many holes and the same conductivity or Seebeck coefficient.", "The values without an axis are for grains of all orientations side by side.", "While one sign of carrier conducts, the coefficient depends on how the relaxation time changes with energy, and not on its length. The second set of values has scattering in proportion to the density of states, which in doped crystals missed measurements by more, nearly always falling short, and sometimes had the wrong sign.", "Doping only moves the Fermi level in the static crystal's bands, which is crude at 10²¹ per cm³. Phonon drag and polarons are left out, and whether the crystal can be so doped or so heated isn't calculated.", "The remaining notes are on the crystal's structure and ground state.", "In a wide-gap oxide of Ti, V, Nb, Ta, Mo or W, the gap in r²SCAN is typically 0 to 15% below the measured edge of absorption, by our tests."], "caution": "Some of these results are doubtful; see the notes after them.", "structure": {"cell": {"a": 5.516, "c": 14.574}, "sites": [["Li", "3a", 0, 0, 0], ["Li", "9b", 0.0059, 0.3893, 0.4619], ["Li", "9b", 0.0163, 0.7291, 0.564], ["Ta", "3a", 0, 0, 0.3475], ["O", "9b", 0.0487, 0.6766, 0.0949], ["O", "9b", 0.0555, 0.3539, 0.932]], "relaxed_in": "r²SCAN", "starting_structure": "a calculated one from the Materials Project"}, "values": {"net_doping_per_cm3": [1e+18, 1e+19, 1e+20, 1e+21], "seebeck_coefficient_microvolt_per_K": {"300 K": [586, 389, 203, 82], "600 K": [733, 536, 342, 177], "900 K": [825, 626, 430, 244]}, "seebeck_coefficient_with_scattering_by_density_of_states_microvolt_per_K": {"300 K": [512, 316, 130, -20], "600 K": [634, 436, 240, 59], "900 K": [716, 518, 320, 130]}, "seebeck_coefficient_by_axis_microvolt_per_K": {"a": {"300 K": [610, 413, 232, 128], "600 K": [778, 580, 386, 215], "900 K": [856, 658, 461, 271]}, "c": {"300 K": [579, 382, 193, 56], "600 K": [711, 513, 318, 151], "900 K": [803, 605, 408, 224]}}, "conductivity_over_relaxation_time_1e18_per_ohm_m_s": {"300 K": [0.016, 0.16, 1.5, 8.1], "600 K": [0.0075, 0.075, 0.72, 5.4], "900 K": [0.0042, 0.042, 0.41, 3.6]}, "conductivity_over_relaxation_time_by_axis_1e18_per_ohm_m_s": {"a": {"300 K": [0.0061, 0.06, 0.57, 4.4], "600 K": [0.0038, 0.038, 0.37, 3.2], "900 K": [0.0025, 0.025, 0.25, 2.3]}, "c": {"300 K": [0.037, 0.36, 3.3, 15], "600 K": [0.015, 0.15, 1.4, 9.7], "900 K": [0.0074, 0.074, 0.72, 6.1]}}, "fermi_level_below_the_valence_band_top_eV": {"300 K": [-0.11, -0.05, 0.01, 0.11], "600 K": [-0.32, -0.2, -0.08, 0.05], "900 K": [-0.56, -0.39, -0.21, -0.02]}, "conductivity_mass_in_electron_masses": {"300 K": [1.7, 1.7, 1.9, 3.5], "600 K": [3.8, 3.8, 3.9, 5.2], "900 K": [6.8, 6.8, 6.9, 7.8]}, "seebeck_mass_in_electron_masses": {"300 K": [2.1, 2.1, 2.1, 2.8], "600 K": [3.2, 3.2, 3.3, 3.9], "900 K": [4.3, 4.3, 4.4, 4.6]}, "highest_power_factor_over_relaxation_time_1e10_W_per_m_K2_s": {"300 K": 6.5, "600 K": 17, "900 K": 21}, "doping_at_that_power_factor_per_cm3": {"300 K": 2e+20, "600 K": 1e+21, "900 K": 1e+21}, "seebeck_coefficient_at_that_power_factor_microvolt_per_K": {"300 K": 157, "600 K": 177, "900 K": 244}, "gap_of_these_bands_eV": 6.08}, "ground_state": {"method": "r²SCAN", "program": "dft", "energy_above_hull_meV_per_atom": 35, "magnetic_order": "none"}, "notes_on_the_results": {"notes": ["The bands are r²SCAN's, corrected by a fit to HSE06's own levels at 49 k-points. Near the edges the fit misses a point that is left out of it by about 2 meV, on average.", "The bands have a gap of 6.08 eV, against a gap of 4.96 eV in r²SCAN with spin–orbit coupling.", "Within 0.3 eV of their top, the valence bands have maxima at Γ (one valley), at a point near k = (0.21, −0.12, 0.26) (6 valleys, 0.19 eV lower), at a point near k = (0, 0, 1) (2 valleys, with one spin, 0.25 eV lower) and at a point near k = (0, 0, 1) (2 valleys, with one spin, 0.27 eV lower). Here k is in the reciprocal axes of the conventional cell. Valleys with a barrier of under 15 meV between them count as one. Where the coupling parts the spins, a valley that is named for a point may lie beside it.", "The highest power factor is sought among the dopings of 10¹⁷ to 10²¹ per cm³ that give the coefficient the carriers' own sign, and leave the Fermi level within 0.5 eV of the gap. At 600 and 900 K it is still rising at one of those limits."], "on_the_method": {"known_error": "In our only tests with gaps over 1 eV in r²SCAN, on three oxides and TiCoSb, whose gaps reach 2.2 eV, it fell short of all 14 measured coefficients, typically by a third."}}, "run_times": {"this_property": ["r²SCAN+SOC single point with band energies, 6 runs (14 atoms, 4×4×4 k-mesh): from 7 s (bands at 10 k-points) to 19 s (bands at 103 k-points) on 16 vCPUs (AMD EPYC), summing to 75 s.", "Gaussian-process model of a hybrid's correction to the bands, 3 runs: 3 to 4 s each on 4 vCPUs (AMD EPYC), summing to 10 s.", "HSE06+SOC single point with band energies, 2 runs (14 atoms, 50 k-points, light settings): 70 s (bands at 17 k-points) and 2.0 min (bands at 22 k-points) on 16 vCPUs (AMD EPYC).", "BoltzTraP2, band interpolation and Boltzmann transport (14 atoms, 22 bands, 252 irreducible k-points): 18 s on 4 vCPUs (AMD EPYC).", "BoltzTraP2, band interpolation and search for valleys (14 atoms, 22 bands, 252 irreducible k-points): 7 s on 4 vCPUs (AMD EPYC).", "Together these used 72 vCPU-minutes."]}}